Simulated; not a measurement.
{"film": "Mo", "face": "Mo(110)", "precursor": "MoH2(EtCp)2", "co_reactants": ["H2O2"], "abbreviations": {"EtCpH": "1-ethylcyclopentadiene, C7H10", "EtCp": "ethylcyclopentadienyl, C7H9"}, "about": "A calculated cycle of thermal atomic layer deposition (ALD), in growth on one face of the film itself, so it says nothing of nucleation on another material. Its values are calculated, and use a measurement only where they say so. The precursor and the process may never have been tried, and volatility wasn't calculated. * marks an adsorbed species, (g) a gas and (s) a solid. Formulas show which atoms are joined, and no multiple bonds.", "caveat": "In rev-vdW-DF2's tests of this slab with Cl, CO and an adatom, a finer k-mesh than the energies' moved an energy of adsorption by up to 0.03 eV (1.5%), a wider cell (where the site was the same) by 0.02 eV (0.8%), and more held layers by 0.02 eV (0.9%), where the percentages are of those energies' mean size. ", "series": ["Thermal ALD on Mo(110) with H2O2, in which the metal's precursor changes", "Thermal ALD on Mo(110) from MoH2(EtCp)2, in which the co-reactant changes", "Thermal ALD from MoH2(EtCp)2 and H2O2, in which the film or its face changes"], "conditions": "MoH2(EtCp)2 at 10 Pa for 2 s, then H2O2 at 100 Pa for 10 s, each followed by 5 s in vacuum.", "method": {"slab": "The slab was cut from the crystal at rev-vdW-DF2's lattice (a = 3.149 Å), and is 6.7 Å thick, with its lowest 50% of atoms held.", "dft": "Plane-wave PAW DFT in our DFT code. Each adsorbed fragment and each step was calculated alone on a slab about 11 to 14 Å wide. Learned potentials proposed poses and paths, and rev-vdW-DF2 gave the structures and the adsorbates' harmonic vibrations. r²SCAN+rVV10, optB88-vdW and RPBE are single points on those. optB88-vdW is close kin to rev-vdW-DF2, so their agreement shows little. RPBE has no dispersion, and can leave a molecule unbound on those structures, which acts as a false barrier to its landing, so its kinetics means little for bulky precursors.", "network": "The steps were listed by rule: the loss of each ligand, the scissions of small fragments, chosen transfers of H and of ligands, and the ways to volatile products. A step outside that list may be faster. A metal complex or silane that any of our cycles doses is taken only in the pose in which it lands, even where a step makes it on the face. Some have a form that is lower by 0.2 to about 2 eV, so such a step can be far too slow. A larger ligand breaks down only by the one or two routes that a rough search with the learned potential PET-MAD found easiest, and takes H in one order. That choice matters: for one Ru precursor, adding other cycles' carbon fragments cut the growth 7 to 600 times, and the precursor's own deposition thousands of times.", "rates": "Harmonic transition-state theory, on the adsorbates' own modes less a saddle's lowest, with those under 50 cm⁻¹ raised to that, and ideal gases with their full entropy. There's no tunnelling, and equivalent paths count once. Diffusion and a molecule's landing in its adsorbed state are assumed to have no barrier. An atom joins or leaves a solid, with no barrier, as a bare adatom. On a flat face a lone one usually lies well above the solid, so the last ligand may leave more easily at a real step or island. A metal atom can also do so with one of the face's O, as at a kink, and in a further run with one halogen. Either can give etching, which may or may not be real. Where DFT's layers of a compound film's own elements, or of Al or Zn, gather into islands, atoms also pass straight between those and the solids, which can speed etching as well as growth, though a step's values are a lone adatom's. Other atoms first have to leave theirs.", "simulation": "Our own mean-field rate equations, with 15 sites a nm² and nothing fitted to measurements, ran from the clean face for up to 100 cycles. Residues can go on building up for thousands, so even a growth that isn't marked as still changing may later fall, or stop. By-products never return, one with a metal, Si or B but no C or H leaves no faster than its vapour pressure in that functional allows (where it isn't also a reactant, and the calculated solids and 100 Pa of O2 can make it up; RPBE's is often many powers of ten above the others', and can give false etching), and the face keeps its structure. In a cycle, residues stay on top and block the face, and a solid that their chemical potentials favour is only noted. The precursor was also run by itself, on the steps that all its cycles on this face share, and once more with its metal's carbides, nitrides, oxides and phosphides free to grow and one atomic layer of the film within reach. Any carbon of its own can also become graphite, with no barrier, in a third such run, and in no other. In those three its own O, and its N except on a nitride, are crowded as its other fragments are. No other solid has a surface of its own, so the model can miss the growth of an oxide that ends a real window. The cycles ended sooner only where they repeated exactly, or were very slow to integrate. Any others are marked as still changing if their deposit varied by over 5% plus 0.005 atoms a nm² in the last 30, unless they swing. A swing's mean can depend on the time steps. Bare foreign adatoms that are under 1e-20 a site name no solid, unless the face also holds islands of them, or bare carbon chains.", "crowding": "A fragment's binding weakens as in DFT's layers of it, or of one with the same two or more atoms other than H, and steeply beyond the densest, which a small cell can make too sharp for a large ligand. Any other, and NH3, is raised by the layer's spreading pressure times its van der Waals footprint, and if it's volatile by at most its binding. Any attraction in DFT's layers is left out, unless single atoms gather into islands. A gas with a calculated vapour pressure counts as volatile above 1e-4 Pa, a sharp switch that can itself start or stop the growth. Only this cycle's own layers lend their curves, so another cycle on this face may crowd the same fragment differently. A molecule that may lie on top of the layer takes almost no room, so one that evaporates slowly can pile up past a layer. A metal complex's saddle is raised as its reactants are, and any other by the mean of its two sides. There are no hydrogen bonds between unlike species, so NH3 and H2O are hindered too much. In 5678 of our rev-vdW-DF2 calculations of a fragment or a saddle in a layer of another, made after this rule was chosen, the mean rise was 0.52 eV, and 0.80 eV by this rule, whose mean error was 0.50 eV (77% of the rises' mean size). 40% of those layers were of O, CO, Cl or F, and 75% on pure metals. A full layer can jam, since a step's products need their whole size in it, which can give a false lack of growth. Growth can be very sensitive to those sizes: making one residue 7% smaller cut one cycle's a hundredfold, and giving fragments that differ only in H their own sizes, in place of one, moved some onsets by over 200 K, in several functionals alike. The model also assumes that H crowds only H, that bare metal atoms crowd only each other, that a co-reactant's own O, N, halogen, Si, B, Al or Zn species crowd only each other (but for O beside a halide or oxide precursor), and that all the rest crowd each other. In DFT's layers those groups do crowd each other. The assumption stands in for a real layer's defects and for reactions on top of it, so the groups' amounts can add up to more than a real face holds. One further run has a single group. Where a layer was calculated in two cells, and its lone fragment binds more strongly in the wider one than in the narrower, that gain counts as part of the crowding here, also for the fragments that take its curve, and so isn't in the printed steps."}, "checks_against_measurements": ["This model missed our pass mark against published processes (70% of each outcome right, and temperatures within 50 K, better than guessing their median and 75% in order). So did an earlier version, whose cases guided its changes. It ran at its own doses, on flat faces, and is fitted to no case, but wasn't built blind to any. Growth counted, self-limited or not, at any temperature that the paper tried, unless one foreign solid stayed favoured. The figures are rev-vdW-DF2's. Its new cases are too few for a pass. Of 6 processes that grew the metal, it grew it in 3, but all of those are just old cases with one more dose. In 6 that grew an oxide or a nitride, it grew no metal, but nothing else either. For 7 precursors, its temperatures of decomposition were a mean 219 K from the published ones (42% of the absolute temperature; +162 K with its sign), or 120 K (23%; +40 K) if their carbon can become graphite, against 85 K for guessing their median. Many of the published ones are only upper bounds, and one is disputed. On the old cases, which are no test of the changes, it grew the metal in 19 of the 24 that did (RPBE in 4, and rev-vdW-DF2 in 2 if every adsorbate crowds every other), and wrongly in 3 of the 11 that didn't. It was off by 78 K (16%; +58 K) in 18 lowest reported temperatures of growth, against 47 K for guessing, and by 267 K (50%; +255 K) in 8 of decomposition, or 126 K (24%; +37 K) with graphite, against 86 K. Temperatures outside 50 to 650 °C count as those ends, and without graphite 9 of the 15 precursors didn't decompose below 650 °C. Most of the processes that grew the metal burn the ligands of Ru, Rh or Ir, and none confirms the model's growth from a chloride, or of a silicide or an aluminide.", "Against the tabulated enthalpies of 26 whole reactions of 12 precursors (halides, carbonyls and RuO₄), for each molecule of precursor, the mean absolute error was 1.57 eV (47% of the mean size) in rev-vdW-DF2, 1.59 (47%) in r²SCAN+rVV10, 1.94 (57%) in optB88-vdW and 1.76 (52%) in RPBE. Every one was too far uphill in every method, so the methods' spread doesn't show this error. VASP repeated three of them in all but RPBE, and was a further 0.05 to 0.36 eV uphill (2% to 13% of the error). In rev-vdW-DF2, 93 differences between them of over 0.3 eV (5.1 on average) were 15% off, and 95% had the right sign. So rev-vdW-DF2 missed our pass mark (0.5 eV and 15%). For 3 that burn two precursors' ligands, the mean absolute error was 5.53 eV (8.9% of the mean size) in rev-vdW-DF2, 4.46 (7.1%) in r²SCAN+rVV10, 5.67 (9.1%) in optB88-vdW and 4.88 (7.8%) in RPBE. So rev-vdW-DF2 missed our pass mark (the same).", "Against 15 barriers of small molecules on Ru, Rh, Ir and NiAl, derived from measurements (three are those of functionals that match molecular beams, one of them RPBE), the mean absolute error was 0.41 eV (46% of the mean size) in rev-vdW-DF2, 0.50 (55%) in r²SCAN+rVV10, 0.35 (39%) in optB88-vdW and 0.16 (18%) in RPBE. On average rev-vdW-DF2 put the 7 from the gas 0.56 eV (77%) too low, the 5 splittings on the surface 0.29 eV (31%) too low and the 3 recombinations 0.28 eV (22%) too high. In rev-vdW-DF2, 29 differences between them of over 0.2 eV (0.87 on average) were 58% off, and 86% had the right sign. So rev-vdW-DF2 missed our pass mark (0.2 eV and 25%, with differences under 50% off and 85% right in sign). RPBE met it. Trends between faces are barely tested. No measured case had a halogen, a precursor or a large ligand, or was on Mo or a silicide.", "Against 9 binding energies of H, O and small molecules on Ru, Rh and Ir, derived from measurements, the mean absolute error was 0.33 eV (29% of the mean size) in rev-vdW-DF2, 0.49 (43%) in r²SCAN+rVV10, 0.33 (29%) in optB88-vdW and 0.29 (25%) in RPBE. In rev-vdW-DF2, all of them were too strong. RPBE's error is mostly that of NH₃ and two alkanes, which it binds too weakly or not at all. In rev-vdW-DF2, 7 differences between them of over 0.2 eV (0.61 on average) were 25% off, and 100% had the right sign. So rev-vdW-DF2 missed our pass mark (0.2 eV and 25%, with differences under 50% off and 85% right in sign). Trends between faces are barely tested. No measured case had a halogen, a precursor or a large ligand, or was on Mo or a compound."], "this_network": {"fragments": 96, "steps": {"with a saddle": 172, "with no saddle on their lowest proposed path": 1, "with an estimated top": 7, "dropped, since a fragment of theirs falls apart by itself": 4}, "layers": 11}, "how_steps_are_given": "Each functional's list is the reaction energy and the barrier (electronic, in eV), and log10 of the rate constant per second at 200, 300 and 400 °C. All are for the bare face, and count from reactants that lie apart, so crowding changes them. A rate is the constant times each reactant's coverage, and a landing's is for one site at its dose's pressure. The bonds and the prefactor are rev-vdW-DF2's, and the prefactor goes with the electronic barrier at 300 °C. The lists of fastest steps rank only scissions, chosen transfers and desorption, and not additions or most other reverse steps, which may be faster.", "cycle": {"simulation": "rev-vdW-DF2's at 400 °C", "outcome": "self-limited growth, with solid MoO2 favoured", "its last cycle's balance for each Mo atom, to two figures, without traces but with side reactions, which an endless supply of gas can make huge": "MoH2(EtCp)2(g) + 300 H2O2(g) → Mo(s) + 0.077 cyclo[C(CHCH3)CHCHCHCH](g) + 13 CO2(g) + 0.52 CO(g) + 250 H2(g) + 260 O2(g) + 56 H2O(g)", "route": "One closed route along that cycle's net flows, for one unit of Mo. Others run beside it, so its net reaction needn't be the balance.", "net": {"reaction": "MoH2(EtCp)2(g) + 14 H2O2(g) → Mo(s) + 14 CO2(g) + 24 H2(g)", "electronic energy, and free energy at 200, 300 and 400 °C with each gas at 1 bar, in eV": {"rev-vdW-DF2": [-34.37, -51.77, -54.47, -57.21], "r²SCAN+rVV10": [-33.97, -51.37, -54.07, -56.81], "optB88-vdW": [-35.27, -52.67, -55.37, -58.11], "RPBE": [-36.76, -54.15, -56.85, -59.59]}, "agreement": "The functionals agree on the sign at 300 °C, where they differ by up to 2.78 eV, or 5% of its mean size.", "by_other_methods": {"about": "Enthalpy at 298 K, partly from measurement. The gases and the solid's free atoms are in each method, in Gaussians, with rev-vdW-DF2's vibrations. The atoms condense by their elements' measured enthalpies of sublimation (CRC Handbook, 2000), and a compound forms from its elements in rev-vdW-DF2. It has no spin–orbit coupling, whose lowering of a heavy atom would put deposition further downhill. No rate or simulation uses it. Against the tabulated enthalpies of 12 reductions of gaseous halides and oxides by H₂, the mean absolute error was 0.46 eV (20% of the mean size) in ωB97M-V, 0.55 (23%) in ωB97M(2) and 0.35 (15%) in CCSD(T). So ωB97M-V missed our pass mark (0.5 eV and 15%). On the 26 reactions by which the slabs' methods were checked, the mean absolute error was 0.72 eV (21% of the mean size) in ωB97M-V, 0.85 (25%) in ωB97M(2) and 0.32 (9.4%) in CCSD(T). On the 3 that burn ligands, the mean absolute error was 1.68 eV (2.7% of the mean size) in ωB97M-V, 1.68 (2.7%) in ωB97M(2) and 0.32 (2.1%) in CCSD(T) (on the 1 that gave a value). No scored case had Rh or Ir.", "enthalpy_at_25_°C_eV": {"CCSD(T)": -38.62, "ωB97M-V": -38.04, "ωB97M(2)": -38.86}}}, "doses": [{"dose": "MoH2(EtCp)2", "sum": "MoH2(EtCp)2(g) → Mo(s) + 2 CCCHCHCCC* + 8 H2(g)", "steps": [{"step": "MoH2(EtCp)2(g) → MoH2(EtCp)2*", "rev-vdW-DF2": [-4.77, 0.0, 3.7, 3.6, 3.6], "r²SCAN+rVV10": [-5.22, 0.0, 3.7, 3.6, 3.6], "optB88-vdW": [-4.59, 0.0, 3.7, 3.6, 3.6], "RPBE": [-2.17, 0.0, 3.7, 3.6, 3.6]}, {"step": "MoH2(EtCp)2* → MoH(EtCp)2* + H*, with no saddle by assumption", "note": "Many starts of MoH2(EtCp)2* fell apart as they relaxed on the learned potential PET-MAD, so the simulation lets it split and rejoin with no saddle, beside any path that has one. DFT didn't test that.", "reaction_energy_eV": {"rev-vdW-DF2": -0.23, "r²SCAN+rVV10": -0.28, "optB88-vdW": -0.23, "RPBE": 0.01}}, {"step": "MoH(EtCp)2* → Mo(EtCp)2* + H*", "rev-vdW-DF2": [-0.23, 0.12, 12.3, 12.5, 12.7], "r²SCAN+rVV10": [-0.26, 0.16, 11.9, 12.2, 12.3], "optB88-vdW": [-0.21, 0.11, 12.5, 12.6, 12.7], "RPBE": [-0.17, 0.04, 13.0, 13.1, 13.1], "bonds_at_the_saddle": "Mo–H 2.50 Å", "log10_prefactor": 13.6}, {"step": "Mo(EtCp)2* → Mo(cyclo[C(CHCH3)CHCHCHCH])(EtCp)* + H*", "rev-vdW-DF2": [-0.56, 0.54, 8.2, 9.1, 9.7], "r²SCAN+rVV10": [-0.62, 0.57, 8.0, 8.8, 9.5], "optB88-vdW": [-0.51, 0.59, 7.7, 8.6, 9.3], "RPBE": [-0.56, 0.56, 8.0, 8.9, 9.5], "bonds_at_the_saddle": "C–H 1.57 Å", "log10_prefactor": 13.8}, {"step": "Mo(cyclo[C(CHCH3)CHCHCHCH])(EtCp)* → Mo(EtCp)* + cyclo[C(CHCH3)CHCHCHCH]*", "rev-vdW-DF2": [-0.08, 0.56, 7.5, 8.5, 9.3], "r²SCAN+rVV10": [-0.16, 0.6, 7.1, 8.2, 9.0], "optB88-vdW": [0.02, 0.51, 8.0, 9.0, 9.6], "RPBE": [0.46, 0.49, 8.3, 9.2, 9.8], "bonds_at_the_saddle": "Mo–C 3.19 Å", "log10_prefactor": 13.5}, {"step": "Mo(EtCp)* → Mo(cyclo[C(CHCH3)CHCHCHCH])* + H*", "rev-vdW-DF2": [-0.63, 0.27, 11.0, 11.3, 11.5], "r²SCAN+rVV10": [-0.76, 0.28, 10.9, 11.2, 11.5], "optB88-vdW": [-0.54, 0.33, 10.3, 10.7, 11.1], "RPBE": [-0.39, 0.36, 10.0, 10.5, 10.8], "bonds_at_the_saddle": "C–H 1.48 Å", "log10_prefactor": 13.7}, {"step": "Mo(cyclo[C(CHCH3)CHCHCHCH])* → Mo* + cyclo[C(CHCH3)CHCHCHCH]*", "rev-vdW-DF2": [-0.04, 0.18, 11.1, 11.5, 11.7], "r²SCAN+rVV10": [-0.01, 0.22, 10.6, 11.0, 11.4], "optB88-vdW": [-0.12, 0.12, 11.7, 12.0, 12.2], "RPBE": [-0.2, 0.11, 11.9, 12.1, 12.2], "bonds_at_the_saddle": "Mo–C 3.06 Å", "log10_prefactor": 13.0}, {"step": "cyclo[C(CHCH3)CHCHCHCH]* → cyclo[C(CHCH2)CHCHCHCH]* + H*", "times": "2", "rev-vdW-DF2": [-0.79, 0.33, 10.6, 11.0, 11.3], "r²SCAN+rVV10": [-0.88, 0.3, 10.9, 11.2, 11.5], "optB88-vdW": [-0.74, 0.41, 9.8, 10.3, 10.7], "RPBE": [-0.67, 0.39, 10.0, 10.5, 10.9], "bonds_at_the_saddle": "C–H 1.51 Å", "log10_prefactor": 13.9}, {"step": "cyclo[C(CHCH2)CHCHCHCH]* → cyclo[C(CHCH)CHCHCHCH]* + H*", "times": "2", "rev-vdW-DF2": [-0.38, 0.72, 6.7, 7.8, 8.6], "r²SCAN+rVV10": [-0.45, 0.72, 6.7, 7.8, 8.6], "optB88-vdW": [-0.33, 0.79, 5.9, 7.1, 8.0], "RPBE": [-0.32, 0.76, 6.2, 7.4, 8.2], "bonds_at_the_saddle": "C–H 1.45 Å", "log10_prefactor": 14.1}, {"step": "cyclo[C(CHCH)CHCHCHCH]* → cyclo[C(CHC)CHCHCHCH]* + H*", "times": "2", "rev-vdW-DF2": [-0.25, 0.64, 7.3, 8.4, 9.1], "r²SCAN+rVV10": [-0.31, 0.71, 6.6, 7.8, 8.6], "optB88-vdW": [-0.25, 0.63, 7.5, 8.5, 9.2], "RPBE": [-0.24, 0.62, 7.5, 8.6, 9.3], "bonds_at_the_saddle": "C–H 1.72 Å", "log10_prefactor": 14.0}, {"step": "cyclo[C(CHC)CHCHCHCH]* → cyclo[C(CC)CHCHCHCH]* + H*", "times": "2", "rev-vdW-DF2": [-0.19, 0.79, 6.1, 7.4, 8.3], "r²SCAN+rVV10": [-0.27, 0.79, 6.1, 7.3, 8.2], "optB88-vdW": [-0.15, 0.85, 5.4, 6.8, 7.8], "RPBE": [-0.15, 0.84, 5.6, 6.9, 7.9], "bonds_at_the_saddle": "C–H 1.52 Å", "log10_prefactor": 14.3}, {"step": "cyclo[C(CC)CHCHCHCH]* → CHCHCHCHCCC*", "times": "2", "rev-vdW-DF2": [-0.13, 0.93, 4.0, 5.6, 6.8], "r²SCAN+rVV10": [-0.21, 0.94, 3.9, 5.6, 6.7], "optB88-vdW": [-0.09, 0.98, 3.5, 5.3, 6.5], "RPBE": [-0.11, 0.97, 3.6, 5.3, 6.5], "bonds_at_the_saddle": "C–C 2.00 Å", "log10_prefactor": 13.8}, {"step": "CHCHCHCHCCC* → CCHCHCHCCC* + H*", "times": "2", "rev-vdW-DF2": [-0.43, 0.42, 9.8, 10.4, 10.9], "r²SCAN+rVV10": [-0.51, 0.44, 9.7, 10.3, 10.8], "optB88-vdW": [-0.43, 0.45, 9.5, 10.2, 10.7], "RPBE": [-0.44, 0.44, 9.6, 10.3, 10.8], "bonds_at_the_saddle": "C–H 1.55 Å", "log10_prefactor": 14.1}, {"step": "CCHCHCHCCC* → CCCHCHCCC* + H*", "times": "2", "rev-vdW-DF2": [-0.52, 0.51, 8.5, 9.3, 9.8], "r²SCAN+rVV10": [-0.63, 0.48, 8.8, 9.5, 10.0], "optB88-vdW": [-0.48, 0.57, 7.9, 8.8, 9.4], "RPBE": [-0.45, 0.61, 7.4, 8.4, 9.1], "bonds_at_the_saddle": "C–H 1.51 Å", "log10_prefactor": 13.8}, {"step": "2 H* → H2*, with no saddle by assumption", "times": "8", "note": "Many starts of H2* fell apart as they relaxed on the learned potential PET-MAD, so the simulation lets it split and rejoin with no saddle, beside any path that has one. DFT didn't test that.", "reaction_energy_eV": {"rev-vdW-DF2": 1.01, "r²SCAN+rVV10": 1.13, "optB88-vdW": 0.99, "RPBE": 0.95}}, {"step": "H2* → H2(g)", "times": "8", "rev-vdW-DF2": [0.4, 0.4, 10.5, 11.1, 11.6], "r²SCAN+rVV10": [0.49, 0.49, 9.5, 10.3, 10.9], "optB88-vdW": [0.35, 0.35, 11.0, 11.6, 11.9], "RPBE": [0.21, 0.21, 12.6, 12.8, 13.0], "log10_prefactor": 14.7}, {"step": "Mo* → Mo(s)", "reaction_energy_eV": {"rev-vdW-DF2": -1.12, "r²SCAN+rVV10": -1.18, "optB88-vdW": -1.03, "RPBE": -0.99}}]}, {"dose": "H2O2", "sum": "2 CCCHCHCCC* + 14 H2O2(g) → 14 CO2(g) + 16 H2(g)", "steps": [{"step": "CCCHCHCCC* → CCHCHCC* + C2*", "times": "2", "rev-vdW-DF2": [-0.55, 1.05, 2.3, 4.2, 5.5], "r²SCAN+rVV10": [-0.58, 1.12, 1.5, 3.5, 5.0], "optB88-vdW": [-0.6, 1.03, 2.5, 4.3, 5.7], "RPBE": [-0.58, 1.09, 1.8, 3.8, 5.2], "bonds_at_the_saddle": "C–C 2.22 Å", "log10_prefactor": 13.4}, {"step": "CCHCHCC* → CHCC* + CHC*", "times": "2", "rev-vdW-DF2": [-0.28, 1.07, 2.7, 4.6, 5.9], "r²SCAN+rVV10": [-0.41, 1.03, 3.1, 4.9, 6.1], "optB88-vdW": [-0.2, 1.16, 1.7, 3.7, 5.1], "RPBE": [-0.21, 1.17, 1.6, 3.6, 5.1], "bonds_at_the_saddle": "C–C 1.90 Å", "log10_prefactor": 13.9}, {"step": "H2O2(g) → 2 OH*", "times": "14", "note": "No minimum was found for H2O2*, whose pieces stand for it.", "rev-vdW-DF2": [-6.26, 0.0, 5.1, 5.1, 5.1], "r²SCAN+rVV10": [-6.75, 0.0, 5.1, 5.1, 5.1], "optB88-vdW": [-6.33, 0.0, 5.1, 5.1, 5.1], "RPBE": [-5.25, 0.0, 5.1, 5.1, 5.1]}, {"step": "CHCC* → C2* + CH*", "times": "2", "rev-vdW-DF2": [-0.85, 0.48, 8.3, 9.1, 9.8], "r²SCAN+rVV10": [-0.97, 0.49, 8.2, 9.1, 9.7], "optB88-vdW": [-0.89, 0.47, 8.4, 9.2, 9.8], "RPBE": [-0.89, 0.48, 8.3, 9.2, 9.8], "bonds_at_the_saddle": "C–C 1.95 Å", "log10_prefactor": 13.4}, {"step": "CHC* → C2* + H*", "times": "2", "rev-vdW-DF2": [-0.15, 1.0, 3.8, 5.5, 6.6], "r²SCAN+rVV10": [-0.21, 1.02, 3.6, 5.3, 6.5], "optB88-vdW": [-0.14, 1.05, 3.3, 5.1, 6.3], "RPBE": [-0.1, 1.05, 3.3, 5.0, 6.3], "bonds_at_the_saddle": "C–H 1.39 Å", "log10_prefactor": 14.3}, {"step": "OH* → H* + O*", "times": "28", "rev-vdW-DF2": [-1.12, 0.65, 8.0, 8.9, 9.6], "r²SCAN+rVV10": [-1.17, 0.69, 7.6, 8.6, 9.3], "optB88-vdW": [-1.12, 0.7, 7.4, 8.5, 9.2], "RPBE": [-1.11, 0.64, 8.1, 9.0, 9.7], "bonds_at_the_saddle": "O–H 1.16 Å", "log10_prefactor": 14.6}, {"step": "C2* + O* → CCO*", "times": "6", "rev-vdW-DF2": [2.17, 2.7, -15.2, -10.2, -6.7], "r²SCAN+rVV10": [2.36, 2.87, -17.0, -11.7, -8.0], "optB88-vdW": [2.22, 2.74, -15.7, -10.6, -7.0], "RPBE": [1.98, 2.7, -15.2, -10.2, -6.7], "bonds_at_the_saddle": "C–O 1.58 Å", "log10_prefactor": 13.5}, {"step": "CCO* → CO* + C*", "times": "6", "rev-vdW-DF2": [-0.3, 0.84, 4.9, 6.4, 7.5], "r²SCAN+rVV10": [-0.37, 0.89, 4.4, 6.1, 7.2], "optB88-vdW": [-0.3, 0.79, 5.4, 6.9, 7.9], "RPBE": [-0.23, 0.64, 7.0, 8.2, 9.1], "bonds_at_the_saddle": "C–C 1.78 Å", "log10_prefactor": 13.9}, {"step": "CH* + O* → HCO*", "times": "2", "rev-vdW-DF2": [1.84, 2.14, -9.7, -5.7, -2.9], "r²SCAN+rVV10": [2.01, 2.3, -11.4, -7.1, -4.1], "optB88-vdW": [1.86, 2.13, -9.7, -5.7, -2.9], "RPBE": [1.83, 2.15, -9.9, -5.8, -3.0], "bonds_at_the_saddle": "C–O 1.76 Å", "log10_prefactor": 13.1}, {"step": "HCO* → CO* + H*", "times": "2", "rev-vdW-DF2": [-0.12, 0.67, 7.5, 8.6, 9.4], "r²SCAN+rVV10": [-0.16, 0.69, 7.3, 8.4, 9.2], "optB88-vdW": [-0.1, 0.7, 7.2, 8.3, 9.2], "RPBE": [-0.27, 0.53, 9.0, 9.8, 10.4], "bonds_at_the_saddle": "C–H 1.42 Å", "log10_prefactor": 14.5}, {"step": "C* + O* → CO*", "times": "6", "rev-vdW-DF2": [1.73, 2.56, -13.8, -9.0, -5.7], "r²SCAN+rVV10": [1.88, 2.79, -16.1, -11.0, -7.4], "optB88-vdW": [1.71, 2.54, -13.5, -8.8, -5.5], "RPBE": [1.4, 2.42, -12.3, -7.8, -4.7], "bonds_at_the_saddle": "C–O 1.88 Å", "log10_prefactor": 13.5}, {"step": "CO* + O* → CO2*", "times": "14", "rev-vdW-DF2": [1.47, 1.74, -5.9, -2.7, -0.4], "r²SCAN+rVV10": [1.56, 1.86, -7.2, -3.8, -1.3], "optB88-vdW": [1.51, 1.76, -6.1, -2.8, -0.5], "RPBE": [1.58, 1.77, -6.2, -2.9, -0.6], "bonds_at_the_saddle": "C–O 1.66 Å", "log10_prefactor": 12.6}, {"step": "CO2* → CO2(g)", "times": "14", "rev-vdW-DF2": [1.55, 1.55, 0.1, 3.0, 5.0], "r²SCAN+rVV10": [1.77, 1.77, -2.2, 1.0, 3.3], "optB88-vdW": [1.54, 1.54, 0.2, 3.1, 5.1], "RPBE": [0.58, 0.58, 10.5, 11.6, 12.3], "log10_prefactor": 16.7}, {"step": "2 H* → H2*, with no saddle by assumption", "times": "16", "values": "as above"}, {"step": "H2* → H2(g)", "times": "16", "values": "as above"}]}]}, "competing_reactions": {"fastest_steps_of_each_reactant_and_ligand": {"MoH2(EtCp)2*": [{"step": "MoH2(EtCp)2* → MoH(EtCp)2* + H*, with no saddle by assumption", "values": "as above"}, {"step": "MoH2(EtCp)2* → MoH(EtCp)2* + H*", "rev-vdW-DF2": [-0.23, 0.16, 12.0, 12.3, 12.4], "r²SCAN+rVV10": [-0.28, 0.18, 11.8, 12.1, 12.3], "optB88-vdW": [-0.23, 0.16, 12.0, 12.2, 12.4], "RPBE": [0.01, 0.21, 11.4, 11.8, 12.0], "bonds_at_the_saddle": "Mo–H 2.29 Å", "log10_prefactor": 13.6}, {"step": "MoH2(EtCp)2* → MoH2(cyclo[C(CHCH3)CHCHCHCH])(EtCp)* + H*", "rev-vdW-DF2": [-0.75, 0.3, 10.7, 11.0, 11.3], "r²SCAN+rVV10": [-0.9, 0.3, 10.7, 11.1, 11.3], "optB88-vdW": [-0.67, 0.35, 10.2, 10.6, 11.0], "RPBE": [-0.26, 0.48, 8.8, 9.5, 10.0], "bonds_at_the_saddle": "C–H 1.46 Å", "log10_prefactor": 13.7}, {"step": "MoH2(EtCp)2* → MoH2(EtCp)2(g)", "rev-vdW-DF2": [4.77, 4.77, -33.8, -24.7, -18.4], "r²SCAN+rVV10": [5.22, 5.22, -38.6, -28.7, -21.8], "optB88-vdW": [4.59, 4.59, -31.9, -23.1, -17.0], "RPBE": [2.17, 2.17, -6.1, -1.9, 1.1], "log10_prefactor": 17.2}], "(EtCp)*": [{"step": "(EtCp)* → cyclo[C(CHCH3)CHCHCHCH]* + H*", "rev-vdW-DF2": [-0.65, 0.12, 12.7, 12.7, 12.7], "r²SCAN+rVV10": [-0.78, 0.1, 12.9, 12.9, 12.9], "optB88-vdW": [-0.57, 0.17, 12.2, 12.3, 12.4], "RPBE": [-0.25, 0.35, 10.3, 10.8, 11.1], "bonds_at_the_saddle": "C–H 1.47 Å", "log10_prefactor": 13.8}, {"step": "(EtCp)* → cyclo[C(CH2CH2)CHCHCHCH]* + H*", "rev-vdW-DF2": [-0.56, 0.66, 6.9, 7.8, 8.5], "r²SCAN+rVV10": [-0.67, 0.68, 6.7, 7.6, 8.3], "optB88-vdW": [-0.47, 0.73, 6.2, 7.2, 8.0], "RPBE": [-0.12, 0.99, 3.4, 4.9, 6.0], "bonds_at_the_saddle": "C–H 1.56 Å", "log10_prefactor": 13.6}, {"step": "(EtCp)* + O* → cyclo[C(CHCH3)CHCHCHCH]* + OH*", "rev-vdW-DF2": [0.46, 1.12, 2.3, 4.1, 5.4], "r²SCAN+rVV10": [0.39, 1.13, 2.2, 4.1, 5.4], "optB88-vdW": [0.54, 1.19, 1.5, 3.5, 4.9], "RPBE": [0.85, 1.41, -0.8, 1.5, 3.2], "bonds_at_the_saddle": "C–H 1.59 Å, H–O 1.18 Å", "log10_prefactor": 14.0}]}, "the_precursor_alone": {"about": "One dose and purge of the precursor on the clean face at 400 °C, in rev-vdW-DF2's simulation.", "gases_given_off_less_taken_up_per_nm2": {"H2(g)": 13, "MoH2(EtCp)2(g)": -1.6}, "left_on_each_nm2": {"CCCHCHCCC*": 2.4, "C2*": 1.9, "C*": 0.47, "CCCHCHCC*": 0.097}, "one_of_its_routes": "MoH2(EtCp)2(g) → Mo(s) + 2 CCCHCHCCC* + 8 H2(g)", "steps": [{"step": "MoH2(EtCp)2(g) → MoH2(EtCp)2*", "values": "as above"}, {"step": "MoH2(EtCp)2* → MoH(EtCp)2* + H*, with no saddle by assumption", "values": "as above"}, {"step": "MoH(EtCp)2* → Mo(EtCp)2* + H*", "values": "as above"}, {"step": "Mo(EtCp)2* → Mo(cyclo[C(CHCH3)CHCHCHCH])(EtCp)* + H*", "values": "as above"}, {"step": "Mo(cyclo[C(CHCH3)CHCHCHCH])(EtCp)* → Mo(EtCp)* + cyclo[C(CHCH3)CHCHCHCH]*", "values": "as above"}, {"step": "Mo(EtCp)* → Mo(cyclo[C(CHCH3)CHCHCHCH])* + H*", "values": "as above"}, {"step": "Mo(cyclo[C(CHCH3)CHCHCHCH])* → Mo* + cyclo[C(CHCH3)CHCHCHCH]*", "values": "as above"}, {"step": "cyclo[C(CHCH3)CHCHCHCH]* → cyclo[C(CHCH2)CHCHCHCH]* + H*", "times": "2", "values": "as above"}, {"step": "cyclo[C(CHCH2)CHCHCHCH]* → cyclo[C(CHCH)CHCHCHCH]* + H*", "times": "2", "values": "as above"}, {"step": "cyclo[C(CHCH)CHCHCHCH]* → cyclo[C(CHC)CHCHCHCH]* + H*", "times": "2", "values": "as above"}, {"step": "cyclo[C(CHC)CHCHCHCH]* → cyclo[C(CC)CHCHCHCH]* + H*", "times": "2", "values": "as above"}, {"step": "cyclo[C(CC)CHCHCHCH]* → CHCHCHCHCCC*", "times": "2", "values": "as above"}, {"step": "CHCHCHCHCCC* → CCHCHCHCCC* + H*", "times": "2", "values": "as above"}, {"step": "CCHCHCHCCC* → CCCHCHCCC* + H*", "times": "2", "values": "as above"}, {"step": "2 H* → H2*, with no saddle by assumption", "times": "8", "values": "as above"}, {"step": "H2* → H2(g)", "times": "8", "values": "as above"}, {"step": "Mo* → Mo(s)", "values": "as above"}]}, "by_thermodynamics": {"about": "Each reactant's most favourable overall reaction by itself or with the film, whatever its rate, among the calculated solids and this network's gases, by rev-vdW-DF2's free energy at 300 °C.", "MoH2(EtCp)2": {"reaction": "27 Mo(s) + MoH2(EtCp)2(g) → 14 Mo2C(s) + 10 H2(g)", "electronic energy, and free energy at 200, 300 and 400 °C with each gas at 1 bar, in eV": {"rev-vdW-DF2": [-7.38, -14.75, -15.79, -16.87], "r²SCAN+rVV10": [-5.66, -13.03, -14.07, -15.15], "optB88-vdW": [-6.74, -14.11, -15.15, -16.23], "RPBE": [-3.72, -11.09, -12.13, -13.21]}, "agreement": "The functionals agree on the sign at 300 °C, where they differ by up to 3.66 eV, or 26% of its mean size."}, "H2O2": {"reaction": "Mo(s) + H2O2(g) → MoO2(s) + H2(g)", "electronic energy, and free energy at 200, 300 and 400 °C with each gas at 1 bar, in eV": {"rev-vdW-DF2": [-4.86, -4.71, -4.64, -4.57], "r²SCAN+rVV10": [-5.14, -4.99, -4.92, -4.85], "optB88-vdW": [-5.19, -5.03, -4.96, -4.9], "RPBE": [-3.96, -3.8, -3.73, -3.66]}, "agreement": "The functionals agree on the sign at 300 °C, where they differ by up to 1.23 eV, or 27% of its mean size."}}, "decomposition_in_the_gas": {"method": "Single points in Gaussian bases in our DFT code, on PBE0-D3(BJ) structures, for the single steps that a search with the learned potential OrbMol-v2 found likeliest. Saddles have transition-state theory's rates, and bonds that break without one a ceiling, from rejoining at every collision. The rates are for 10 Pa of the vapour in 100 Pa of N2, and are forward ones alone, so less is lost where the products rejoin. Surfaces, chains and routes of several steps aren't counted, and can be far faster. Against 5 measured rates of silanes' and aluminium alkyls' eliminations at high pressure, the rates were off by a mean factor of 18.1 in ωB97M-V, 19.8 in PBE0-D3(BJ) and 86.0 in r²SCAN-D4. As free-energy barriers, in ωB97M-V, 8 differences between them of over 0.2 eV (0.68 on average) were 29% off, and 100% had the right sign. So ωB97M-V missed our pass mark (tenfold, with differences under 50% off and 85% right in sign). No transition metal's rate was checked, nor the slowing at low pressure. These rates aren't in the simulation.", "MoH2(EtCp)2": {"fastest_at_400_°C": "MoH2(EtCp)2 → Mo(EtCp)2 + H2", "doubts": ["Some of these results are doubtful; see the notes after them."], "log10 of a ceiling on the calculated channels' forward rate per second at 200, 300 and 400 °C": {"ωB97M-V": [5.8, 6.7, 6.8], "PBE0-D3(BJ)": [5.5, 6.7, 6.8], "r²SCAN-D4": [5.2, 6.6, 6.8], "ωB97M(2)": [2.7, 5.3, 6.6]}, "notes_on_the_results": {"doubts": ["The fastest channel, MoH2(EtCp)2 → Mo(EtCp)2 + H2, needs a change of spin, so its real rate may be lower by many powers of ten."]}}, "H2O2": {"fastest_at_400_°C": "H2O2 → 2 OH", "doubts": ["The total lacks H2O2 → H2 + O2, which has no rate but may be faster."], "log10 of a ceiling on the calculated channels' forward rate per second at 200, 300 and 400 °C": {"ωB97M-V": [-11.9, -8.1, -5.5], "PBE0-D3(BJ)": [-11.1, -7.5, -4.9], "r²SCAN-D4": [-10.5, -7.0, -4.5], "ωB97M(2)": [-12.1, -8.3, -5.6], "CCSD(T)": [-11.5, -7.8, -5.2]}}}}, "simulated_growth": {"about": "Simulated every 25 °C. Growth is the metal's atoms a nm² in the last cycle, and counts from 0.15. It's unlimited, as in chemical vapour deposition, if it's over 30 or if a dose of the precursor by itself still deposits over a quarter as much after 200 to 1,900 s of it, on the shared steps, which lack any traps or routes that this cycle's add. That deposit may then still be changing, by tenfold or more. What one reactant deposits otherwise is named at about that share, and etching is a net loss of the metal. Such rates assume an endless supply of gas. Self-limited growth needn't be saturated, since the cycle may clear the residues that stop a reactant by itself. A window is where growth is self-limited, the metal's share of the deposit is within 9 at.% of the film's, the precursor doesn't go on depositing with its residues, and no foreign solid is named. One is named only if it's favoured at the end of every dose (in unlimited growth, of the precursor's), among the elements and the incomplete set of compounds, nearly all binary, that were calculated. The face also has to hold over one atom a nm² of each of its foreign elements, even if only in whole ligands, so a solid may be favoured within a window too. Of several, the one that gains most for each of its atoms is named, though another may be more stable. Wherever growth passed those tests as self-limited, up to five cycles were also run with the precursor's dose 100 times as long, and likewise with that of any co-reactant with Al or Zn. The precursor's part of a deposit is its metal, and that co-reactant's is all the rest. Unless that part was then under 4.5 atoms a nm², or under 7.5 times the usual growth, whole runs followed with the dose 10 and 100 times as long, and one that swings gives its mean. A rise from one length to the next is steep if each usual dose's length adds over 0.15 atoms a nm², and over a quarter of the usual growth. Growth doesn't count as self-limited where that part passes 45 atoms a nm² (80 for the precursor on a metal, with a co-reactant of Si or B, or with one of Al or Zn where the precursor alone deposits under 0.15) with or after a steep rise, even if it then levels off. Where the hundredfold dose gave under 45, but over 13.5 and over 22.5 times the usual growth, a dose 1,000 times as long was run too, which counts only if its own rise is steep. All those runs start from the clean face, which a longer dose can poison sooner, so a rise can be missed. The amounts are given up to 400 °C, and not for the further runs. All four functionals put every checked deposition from a halide, a carbonyl or RuO4 too far uphill, by about half of its enthalpy's mean size, so a lack of growth, or etching, may be false even where they agree.", "doubt": "As the precursor lands, a ligand already lets go of much of its hold on the metal, so its binding includes that, and its first barriers aren't those of the whole molecule. Whether a search finds such a form is partly chance, and can make similar precursors' binding differ by over 2 eV. The precursor's carbon has no sink in the model's main runs, so any that stays shuts the face, and limits the growth by assumption. A lack of deposition by the precursor alone, or a window's upper end, is therefore no sign that it's stable. In the other limit, if its carbon can also become graphite with no barrier, which may be too easy, the precursor alone first goes on depositing at 200 °C in rev-vdW-DF2. Only bare C atoms and chains become graphite, so any other fragments can jam the face, and delay that by over 100 K. Near or below the simulated amounts of O*, DFT's layers rebuild the face or react, so their saturation is unsure, and a real face may go on reacting.", "rev-vdW-DF2": {"outcomes": {"50 to 350 °C": "no growth of Mo, with solid MoO2 favoured", "375 to 400 °C": "self-limited growth, with solid MoO2 favoured", "425 to 650 °C": "self-limited growth"}, "°C": [100, 150, 200, 250, 300, 350, 400], "Mo in a cycle": [0, 0, 0, 0, 0, 0, 1.4], "Mo from the precursor alone, with no sink for its carbon": [0, 0, 0, 0, 0, 0, 0], "Mo from the precursor alone, if its residues can form solids, and its carbon graphite, with no barrier": [0, 0, 0.97, 1.9, 5.7, 57, 470], "C left in broken ligands by its first dose": [24, 24, 25, 25, 25, 24, 22], "at_350_°C_where_the_cycles_give_no_growth": {"left_on_each_nm2": {"O*": 16, "MoO(EtCp)*": 2.0}, "most_limiting_step": "MoH(EtCp)* → MoH* + (EtCp)*, in the dose and purge of MoH2(EtCp)2. Its barrier on the bare face is 0.47 eV. Made ten times faster both ways, it raises the growth a few cycles later from 2.8e-06 to 4.3e-06, the most of 1 tried that pile up no residue. Over the last 20 of 200 more cycles the mean growth is 3.2e-06 with that haste, and 9.2e-07 without."}}, "r²SCAN+rVV10": {"outcomes": {"50 to 425 °C": "no growth of Mo, with solid MoO2 favoured", "450 °C": "self-limited growth, with solid MoO2 favoured", "475 to 650 °C": "self-limited growth"}, "°C": [100, 150, 200, 250, 300, 350, 400], "Mo in a cycle": [0, 0, 0, 0, 0, 0, 0], "Mo from the precursor alone, with no sink for its carbon": [0, 0, 0, 0, 0, 0, 0], "Mo from the precursor alone, if its residues can form solids, and its carbon graphite, with no barrier": [0, 0, 0, 1.8, 2.0, 6.0, 48], "C left in broken ligands by its first dose": [23, 24, 24, 25, 25, 24, 22], "at_400_°C_where_the_cycles_give_no_growth": {"left_on_each_nm2": {"O*": 15, "MoO(EtCp)*": 2.0}, "most_limiting_step": "MoH(EtCp)* → MoH* + (EtCp)*, in the dose and purge of MoH2(EtCp)2. Its barrier on the bare face is 0.49 eV. Made ten times faster both ways, it raises the growth a few cycles later from 2.1e-06 to 3.6e-06, the most of 1 tried that pile up no residue. Over the last 20 of 200 more cycles the mean growth is 2.6e-06 with that haste, and 7.1e-07 without."}}, "optB88-vdW": {"outcomes": {"50 to 375 °C": "no growth of Mo, with solid MoO2 favoured", "400 to 425 °C": "self-limited growth, with solid MoO2 favoured", "450 to 650 °C": "self-limited growth"}, "°C": [100, 150, 200, 250, 300, 350, 400], "Mo in a cycle": [0, 0, 0, 0, 0, 0, 0.9], "Mo from the precursor alone, with no sink for its carbon": [0, 0, 0, 0, 0, 0, 0], "Mo from the precursor alone, if its residues can form solids, and its carbon graphite, with no barrier": [0, 0, 0.41, 1.8, 3.1, 25, 210], "C left in broken ligands by its first dose": [24, 24, 25, 25, 25, 24, 22], "at_375_°C_where_the_cycles_give_no_growth": {"left_on_each_nm2": {"O*": 16, "MoO(EtCp)*": 2.0}, "most_limiting_step": "The face is still slowly filling with C, of which the doses remove less than they bring."}}, "RPBE": {"outcomes": {"50 to 225 °C": "no growth of Mo, with solid Mo4O11 favoured", "250 to 300 °C": "no growth of Mo, with solid Mo4O11 favoured; the precursor by itself deposits more if its residues can form Mo2C", "325 to 400 °C": "self-limited growth; the precursor by itself deposits more if its residues can form Mo2C", "425 to 500 °C": "growth; the deposit rises steeply with a longer dose of MoH2(EtCp)2, to several layers; the precursor by itself deposits more if its residues can form Mo2C", "525 to 650 °C": "unlimited growth, with solid Mo2C favoured; the precursor by itself deposits more if its residues can form Mo2C"}, "°C": [100, 150, 200, 250, 300, 350, 400], "Mo in a cycle": [0, 0, 0, 0, 0, 3.0, 2.7], "Mo from the precursor alone, with no sink for its carbon": [0.14, 0.048, 0.032, 0, 0, 0, 0], "the same if its residues can form solids": [0.14, 0.021, 0, 7.5, 8.7, 92, 820], "Mo from the precursor alone, if its residues can form solids, and its carbon graphite, with no barrier": [0.024, 46, 110, 440, 5300, 45000, 87000], "atoms a nm² in a cycle with longer doses of MoH2(EtCp)2": {"400 °C": {"times as long": [1, 10, 100], "Mo": [2.7, 2.8, 20]}}, "still_changing_in_the_last_cycle": "325 °C", "earlier_cycles_that_did_grow_where_the_last_doesn't,_if_ten_or_more": {"150 °C": 12, "175 °C": 24, "200 °C": 35, "225 °C": 33, "250 °C": 37, "275 °C": 41, "300 °C": 49}, "C left in broken ligands by its first dose": [15, 13, 13, 13, 14, 14, 12], "at_300_°C_where_the_cycles_give_no_growth": {"left_on_each_nm2": {"O*": 14, "MoO(EtCp)*": 2.0}, "most_limiting_step": "Mo(EtCp)* → Mo* + (EtCp)*, in the dose and purge of MoH2(EtCp)2. Its barrier on the bare face is 0.04 eV. Made ten times faster both ways, it raises the growth a few cycles later from 3.1e-06 to 5.5e-06, the most of 1 tried that pile up no residue. Over the last 20 of 200 more cycles the mean growth is 3.3e-06 with that haste, and 6.5e-07 without. It makes a bare adatom, which real growth may not need."}}, "rev-vdW-DF2, if every adsorbate crowds every other": {"50 to 200 °C": "no growth of Mo, with solid C favoured", "225 to 650 °C": "no growth of Mo, with solid MoO2 favoured"}}, "one_simulated_cycle": {"about": "Cycle 3 of rev-vdW-DF2's simulation at 400 °C, on each nm². Only the largest amounts are given.", "doses": [{"dose": "MoH2(EtCp)2", "gases_given_off_less_taken_up": {"H2(g)": 12, "MoH2(EtCp)2(g)": -1.4, "CO(g)": 0.72, "CO2(g)": 0.21, "cyclo[C(CHCH3)CHCHCHCH](g)": 0.11}, "left_after_its_purge": {"O*": 14, "C2*": 4.1, "CCCHCHCCC*": 1.1, "C*": 0.7, "CCCHCHCC*": 0.23}}, {"dose": "H2O2", "gases_given_off_less_taken_up": {"H2O2(g)": -420, "O2(g)": 360, "H2(g)": 340, "H2O(g)": 78, "CO2(g)": 18, "CO(g)": 0.01}, "left_after_its_purge": {"O*": 15}}]}, "simulated_window_up_to_400_°C": {"rev-vdW-DF2": "none", "r²SCAN+rVV10": "none", "optB88-vdW": "none", "RPBE": "none", "agreement": "No functional has one.", "rev-vdW-DF2, if every adsorbate crowds every other": "none", "self-limited growth, without the window's other conditions": {"rev-vdW-DF2": "375 to 400 °C", "r²SCAN+rVV10": "none", "optB88-vdW": "400 °C", "RPBE": "325 to 400 °C"}}}